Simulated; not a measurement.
{"formula": "Ba3SrBi2S", "space_group": "Immm", "property": "spin–orbit splittings at the band edges", "method": {"name": "r²SCAN with spin–orbit coupling", "program": "dft", "known_error": "In our tests on 11 semiconductors with no atom heavier than tellurium, r²SCAN's split-off energies were typically 5% under the measured ones (in Carrier and Wei, arXiv:cond-mat/0403409), while its gaps are usually too narrow, and its spin splittings have had only one test against measurement (Sakano et al., arXiv:1205.3005)."}, "notes": ["The bands, and so the gap, were made self-consistent with spin–orbit coupling, with no atom moved.", "The crystal has an inversion, which with time reversal keeps every level twofold, so no band's spins are split.", "Coordinates of k are in the reciprocal axes of the conventional cell.", "The remaining notes are on the crystal's structure and ground state.", "The ground state's two gaps alone don't show whether spin–orbit coupling has inverted the bands.", "Without spin–orbit coupling, the gap in r²SCAN+rVV10 of a compound of Pb, Bi or Po can be far wider than the real one, as it is in PbTe and Bi₂Te₃.", "With spin–orbit coupling a gap in r²SCAN+rVV10 is usually too narrow, unless the bands are inverted, so it needn't be nearer the real one than the gap without."], "caution": "Some of these results are doubtful; see the notes after them.", "values": {"r²SCAN_gap_without_the_coupling_eV": 0.87, "r²SCAN_gap_with_the_coupling_eV": 0.44, "valence_top_at": "Γ", "conduction_bottom_at": "zone-boundary point k = (0, 0, 1)", "valence_spin_splitting_meV": 0, "valence_spin_splitting_coefficient_α_eV_Å": 0, "conduction_spin_splitting_meV": 0, "conduction_spin_splitting_coefficient_α_eV_Å": 0}, "structure": {"cell": {"a": 5.567, "b": 5.757, "c": 18.362}, "sites": [["Ba", "2a", 0, 0, 0], ["Ba", "4j", 0.5, 0, 0.324], ["Sr", "2c", 0.5, 0.5, 0], ["Bi", "4j", 0.5, 0, 0.1323], ["S", "2d", 0.5, 0, 0.5]], "relaxed_in": "r²SCAN+rVV10", "starting_structure": "a calculated one from the Alexandria database"}, "ground_state": {"method": "r²SCAN+rVV10", "program": "dft", "energy_above_hull_meV_per_atom": 79, "magnetic_order": "none"}, "notes_on_the_results": {"notes": ["In so narrow a gap the coupling may have inverted the bands, which this calculation doesn't check.", "Without the coupling, neither edge is a threefold level that lies clear of the other bands, so no split-off energy is given."]}, "run_times": {"this_property": ["r²SCAN single point, 2 runs (7 atoms): 7 s (32 k-points) and 16 s (147 k-points) on 4 vCPUs (AMD EPYC).", "r²SCAN single point with band energies, 2 runs (7 atoms, 72 k-points): 13 s (bands at 11 k-points) and 20 s (bands at 94 k-points) on 4 vCPUs (AMD EPYC).", "r²SCAN+SOC single point with band energies (7 atoms, 64 k-points, with a search for the band edges over many further k-points): 17 s on 16 vCPUs (AMD EPYC).", "Together these used 8.3 vCPU-minutes."]}}